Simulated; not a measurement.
{"formula": "ZrI3", "space_group": "P6_3/mcm", "property": "optical response and colour of a metal", "method": {"name": "r²SCAN+rVV10", "program": "dft", "known_error": "In our tests on 21 metals, its reflectance near 633 nm missed the measured one by 4 percentage points in the median, but by 19 to 28 in copper, TiN and AuAl₂, and in an earlier test by 38 in VN."}, "notes": ["The spectrum is that of independent particles, without local fields or spin–orbit coupling. The free electrons' damping isn't calculated, but taken as 0.1 eV. The transitions between bands are smeared by 0.1 eV, and their lifetimes, which would smooth peaks and dips, are left out.", "A reflectance is a flat surface's at normal incidence, and the colour is that of its mirror reflection in daylight. They and ε are means over polarisations. The film is free-standing and has that mean ε, and the sunlight is AM1.5G. The sphere is far smaller than the wavelength, and a value for a range is a mean over photon energy. The dip is the lowest clear local minimum from 390 to 750 nm, and its place is only rough.", "The lowest plasmon is taken as the first energy at which ε₁ rises through zero with an ε₂ under 2, or under 5 if that zero is sharp. The strongest peak of energy loss can lie far higher."], "caution": "Some of these results are doubtful; see the notes after them.", "values": {"unscreened_plasma_energy_of_free_electrons_eV": 2.24, "least_unscreened_plasma_energy_over_polarisations_eV": 0.76, "polarisation_of_plasmon_and_onset": "along c", "lowest_plasmon_eV": 1.55, "interband_onset_eV": null, "width_of_clear_window_above_plasmon_eV": 1.43, "reflectance_percent": {"450 nm": 24, "550 nm": 18, "633 nm": 15, "650 nm": 14}, "permittivity_at_633_nm": {"ε1": 5.3, "ε2": 0.2}, "dip_in_reflectance": {"wavelength_nm": 730, "reflectance_percent": 12}, "interband_ε2": {"0.5 eV": 1.6, "0.75 eV": 0.8, "1 eV": 0.37, "1.25 eV": 0.21, "1.5 eV": 0.14, "2 eV": 0.18, "3 eV": 4.2, "5 eV": 3.8}, "colour_CIELAB": {"L*": 49, "a*": 1, "b*": -12, "C*": 12}, "sunlight_absorbed_by_an_opaque_piece_percent": 74, "daylight_through_a_10_nm_film_percent": 88, "width_of_hyperbolic_range_eV": 1.13, "absorption_of_a_small_sphere_in_water_um2_per_um3": {"400 to 700 nm": 2.1, "700 to 1350 nm": 9.7}, "mean_interband_ε2_from_800_to_2500_nm": 0.55}, "structure": {"cell": {"a": 7.32, "c": 6.521}, "sites": [["Zr", "2b", 0, 0, 0], ["I", "6g", 0.3295, 0, 0.25]], "relaxed_in": "r²SCAN+rVV10", "starting_structure": "a calculated one from the Materials Project"}, "ground_state": {"method": "r²SCAN+rVV10", "program": "dft", "energy_above_hull_meV_per_atom": 0, "magnetic_order": "none"}, "notes_on_the_results": {"notes": ["The free electrons' plasma energy is 2.24 eV (0.8 across c and 3.7 along c). The plasmon is given for light polarised along c, where the crystal conducts best. With the transitions between bands, the lowest plasmon lies at 1.55 eV, where that polarisation's ε₁ rises through zero and ε₂, with the free electrons' part, is 0.55. By axis, the lowest plasmons are: none under 8 eV (a zero at 0.28 eV is too damped) across c and 1.55 eV along c.", "Up to 8 eV, the mean ε₂ of the transitions between bands has local peaks of 1.6 at 0.5 eV, 8.0 at 3.3 eV, 6.7 at 5.9 eV and 5.9 at 6.6 eV. For light polarised along c, the ε₂ of the transitions between bands is already over 1 at 0.3 eV, the lowest energy that is looked at, so no onset is given. But it falls under 1 higher up. Counting only energies below 5 eV, it stays there longest from 0.83 eV, and that stretch ends at 2.99 eV. It stays under 1 from the plasmon up to 2.99 eV, which is a clear window of 1.43 eV.", "At 633 nm, by axis, ε is 6.7 + 0.15i across c and 2.7 + 0.29i along c. Depending on the polarisation, it reflects 20% across c and 6% along c, a contrast of 14 points.", "Between 0.5 and 5 eV, a small sphere of it in water absorbs with its most prominent peak at 1.25 eV, where its cross-section for each volume is 44 μm² per μm³ and ε is −3.4 + 1.0i for the polarisation that absorbs most. The sphere's plasmon needs ε₁ near −3.5 and a small ε₂.", "From 0.35 eV to 1.48 eV the crystal is hyperbolic: ε₁ is negative for one polarisation and positive for another, and in both larger in size than ε₂. The loss matters least at 0.92 eV, where ε is 4.9 + 0.41i across c and −11 + 2.5i along c. Its lower end is set by the positive ε₁, and just beyond it ε is 1.8 + 2.0i across c. Its upper end is set by the negative ε₁, and just beyond it ε is −0.57 + 0.62i along c.", "Local fields would change ε most for light polarised perpendicular to its chains. Its free electrons move almost only along one direction. Such a metal often opens a gap by a Peierls distortion, which needs a larger cell or less symmetry than the relaxation allows."]}, "run_times": {"this_property": ["r²SCAN+rVV10 single point with independent-particle optics (8 atoms, 252 k-points, 90 empty bands): 50 min on 4 vCPUs (AMD EPYC)."]}}